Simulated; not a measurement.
{"formula": "La2GaN3", "space_group": "C2/c", "property": "point defect", "of": {"defect": "N vacancy", "site": ["N", "4e", 0, 0.5982, 0.25]}, "method": {"name": "r²SCAN supercell at one k-point, searched from several starting structures in PBEsol, corrected for its size, and set against HSE06's band edges", "program": "VASP 6.6.1, with our DFT code for the band edges and the permittivity, and pydefect 0.10.1 for the correction", "known_error": "Seven anion vacancies' levels were 0.6 eV from measured ones on average; formation energies were 0.5 eV off for Schottky and Frenkel pairs, nearly all in halides, and a like calculation of neutral oxygen vacancies was 0.8 eV off."}, "notes": ["The remaining notes are on the crystal's structure and ground state.", "The gap in r²SCAN is typically 20 to 30% too narrow, by our tests."], "caution": "Some of these results are doubtful; see the notes after them.", "structure": {"cell": {"a": 5.714, "b": 10.932, "c": 11.993, "beta": 93.48}, "sites": [["La", "8f", 0.2391, 0.1053, 0.4252], ["La", "8f", 0.2395, 0.2068, 0.8491], ["Ga", "8f", 0.2308, 0.4985, 0.3372], ["N", "4e", 0, 0.5982, 0.25], ["N", "4e", 0, 0.9926, 0.25], ["N", "8f", 0.1741, 0.3229, 0.3703], ["N", "8f", 0.2176, 0.1005, 0.0286]], "relaxed_in": "r²SCAN", "starting_structure": "a calculated one from the Materials Project"}, "values": {"host_band_gap_eV": 2.63, "stable_charges": [3, 1, 0], "further_charges_may_be_stable": true, "transition_levels": [{"charges": "+3/+1", "above_valence_band_eV": 0.89, "below_conduction_band_eV": 1.74}, {"charges": "+1/0", "above_valence_band_eV": 2.29, "below_conduction_band_eV": 0.33}], "formation_energy_with_fermi_level_at_valence_band_top_eV": {"+3": -2.73, "+2": -1.75, "+1": -0.96, "0": 1.34, "-1": 4.14}, "formation_energy_with_fermi_level_in_mid_gap_eV": 0.36, "growth_for_these_energies": {"chemical_potentials_from_elements_at_0_K_eV": {"N": -0.98}, "in_equilibrium_with": ["solid LaN from our own calculations", "solid LaGaN (structure by analogy)"]}, "unpaired_electrons": {"+3": 0, "+1": 0, "0": 1}, "capture_of_a_carrier": {"charge_before": 3, "captures": "electron", "zero_phonon_line_eV": 1.65, "relaxation_energy_eV": 0.78, "mean_phonon_energy_meV": 36, "huang_rhys_factor": 21.6, "classical_barrier_to_nonradiative_capture_eV": 0.24, "emission_peak_if_radiative_eV": 0.87, "emission_width_at_300_K_eV": 0.51}}, "ground_state": {"method": "r²SCAN", "program": "our DFT code", "energy_above_hull_meV_per_atom": 0, "magnetic_order": "none"}, "notes_on_the_results": {"notes": ["Charges from +3 to −1 were calculated, in a supercell of 72 atoms whose images lie 10.2 Å apart. There, at one mean-value k-point, away from Γ, VASP relaxed 14 defect structures with PBEsol, and then, with r²SCAN, the best at each charge that the defect held. A relaxation stops, often at its first step in the second functional, once it is predicted to gain under 4 meV more in the first or 8 meV in the second, and that gain is counted. One that runs out of steps may have up to 50 meV left. The size correction (after Kumagai and Oba) uses a static permittivity of 35 to 42 by axis. Of three sites it is on the one that is lowest at a charge of +3, by 0.02 and 0.04 eV in PBEsol. Its other charges were started only there, and on another site its levels may differ. Of the four sites that N has, only three were calculated.", "Aligned by the mean electrostatic potential, HSE06's valence-band top lies 0.45 eV below r²SCAN's, and its conduction-band bottom 0.09 eV above r²SCAN's, whose gap is 2.08 eV with the supercell's settings. Unless it is said below, a deep level stays put while those edges move, so its depth changes by that edge's shift.", "The level (+3/+1) takes more than one electron at once, but there the charge +2 lies 0.09 eV higher, so near that a negative U isn't shown. No negative state was found to be stable in the gap (though the crossing (0/−1) lies only 0.18 eV inside the conduction band).", "At a charge of +3, its 2 nearest Ga (at first 1.96 Å away) move about 0.3 Å outwards. At a charge of +1, its 2 nearest Ga (at first 1.96 Å away) move about 0.1 Å inwards. At a charge of 0, with one unpaired electron and 57% of the atoms' spin on four La, its 2 nearest Ga (at first 1.96 Å away) move about 0.15 Å inwards.", "By these energies the crystal can't form from N₂ at 1000 K and 1 bar (−1.03 eV for N), so the growth that needs the least of that gas is taken, whether or not it is the best.", "At a charge of +3 the defect can capture an electron from the conduction-band bottom, which frees 1.65 eV. The atoms then move, by 4.2 amu^½ Å in mass-weighted distance, and give 0.78 eV to phonons, so the emission peaks at 0.87 eV. Of that relaxation, 0.18 eV is the correction for the cell's size, mostly for the ions' polarisation beyond it. The motion and its forces are only those within the cell. By the forces that set off that motion, the phonons' mean energy is 36 meV, and so the Huang–Rhys factor is 22. That makes the band 0.40 eV wide at half its height in the cold, and 0.51 eV at 300 K. The two states' parabolas cross 0.24 eV up, which is the classical barrier to capture without light. Any error in HSE06's gap passes into these energies. This capture is at the level (+3/+2), 0.98 eV above the valence-band top and 1.65 eV below the conduction-band bottom. That isn't among the levels above, since the state at a charge of +2 misses being stable by 0.09 eV where it comes nearest. In that state, with one unpaired electron and 70% of the atoms' spin on two Ga and six N, its 2 nearest Ga (at first 1.96 Å away) move about 0.05 Å outwards. Stiff modes rule the phonons' mean energy, so the Huang–Rhys factor is a lower bound. In our tests in GaN, this method's emission peaks were 0.15 to 0.9 eV too low.", "Much of the conduction-band bottom lies on La, whose 4f levels r²SCAN misplaces, so the defect's levels are less sure than usual.", "With the Fermi level less than 0.96 eV above the valence-band top its energy is below zero, so it would form until it had pushed the Fermi level back.", "At a charge of −1, where it isn't stable, the last carriers may be the band's own, which only so small a cell holds near the defect. HSE06 often makes so wide a gap too narrow, by a few tenths of an eV or, in the widest, by over 2 eV, so levels may lie further from one edge or both than is given, and one just inside the true gap may be missed. The edges' error also passes into the formation energies of charged states, and of those with a shallow or localised carrier."]}, "run_times": {"this_property": ["Our DFT code, r²SCAN single point (24 atoms, 30 k-points): 16 s on 4 vCPUs (AMD EPYC).", "Our DFT code, HSE06 single point with band energies (24 atoms, 30 k-points, bands at 3 k-points): 4.5 min on 16 vCPUs (AMD EPYC).", "Our DFT code, r²SCAN single point with band energies (24 atoms, 75 k-points, bands at 4 k-points): 12 s on 16 vCPUs (AMD EPYC).", "Our DFT code, r²SCAN DFPT Γ-point phonons, permittivity and Born charges with their ground state (24 atoms, 48 k-points, further k-points of its own for the field's response): 1.7 min on 16 vCPUs (AMD EPYC).", "pydefect, finite-size charge corrections, 18 runs: 2 to 3 s each on 4 vCPUs, summing to 44 s.", "Its runs, timed or not, include those on the perfect crystal, and any on an element, but not those behind its hull of competing phases."]}}